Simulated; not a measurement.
{"formula": "Ga2GePo", "space_group": "I-42d", "property": "electric field gradients and quadrupole couplings", "method": {"name": "r²SCAN+rVV10", "program": "dft", "known_error": "In our tests on 74 crystals, 83 quadrupole couplings of various elements lay typically 10% from the measured ones, and within 25% four times in five, though small ones can be far off."}, "notes": ["The gradients are for atoms at rest. Vzz is the tensor's principal value of largest size. A coupling is the size of eQVzz/h, for the isotope's tabulated quadrupole moment Q (Stone, IAEA, INDC(NDS)-0833, 2021).", "Spin–orbit coupling is left out, which can move the gradients at and beside Po. In our tests it moved some heavy elements' by next to nothing, and Bi's in Bi₂Se₃ by over half.", "We haven't compared a gradient at Po with measurement, so the known error doesn't cover it.", "The remaining notes are on the crystal's structure and ground state.", "Nearly all the compounds of Po from which the hull is built are copies of like elements' compounds, so a missing competing phase is likelier than usual."], "caution": "Some of these results are doubtful; see the notes after them.", "structure": {"cell": {"a": 6.04, "c": 12.055}, "sites": [["Ga", "8d", 0.1952, 0.25, 0.125], ["Ge", "4a", 0, 0, 0], ["Po", "4b", 0, 0, 0.5]], "relaxed_in": "r²SCAN+rVV10", "starting_structure": "a guess, made by putting other elements into another crystal's structure, with its cell estimated from like compounds, by learned potentials and a fit to DFT's volumes"}, "values": {"sites": {"Ga": {"Vzz_1e21_V_per_m2": -13.5, "asymmetry": 0.48, "Vzz_axis": "at 29° to its shortest bond (to Ge)", "isotope": "69Ga", "quadrupole_coupling_size_MHz": 55.7, "highest_NQR_line_MHz": 28.9}, "Ge": {"Vzz_1e21_V_per_m2": -0.82, "asymmetry": 0.0, "isotope": "73Ge", "quadrupole_coupling_size_MHz": 3.91, "highest_NQR_line_MHz": 0.651}, "Po": {"Vzz_1e21_V_per_m2": -6.96, "asymmetry": 0.0}}}, "ground_state": {"method": "r²SCAN+rVV10", "program": "dft", "energy_above_hull_meV_per_atom": 6, "magnetic_order": "none"}, "notes_on_the_results": {"notes": ["By Löwdin's projections, Ga's p orbital along the axis of Vzz holds 0.76 electrons, and the two across it 0.56 each on average. These counts move charge from anions to cations, so they compare only between sites with like neighbours, and to about 0.03 electron. In our tests an imbalance of under 0.2 electron followed the gradient poorly.", "At Ge and Po, a coarser mesh of k-points may change the gradient by up to a quarter, or by 0.04 × 10²¹ V/m² where it is small.", "The remaining notes are on the crystal's structure and ground state.", "The ground state's bands, in r²SCAN+rVV10, touch or overlap only slightly, and that functional can close a real gap."]}, "run_times": {"this_property": ["r²SCAN+rVV10 single point with electric field gradients, 2 runs (8 atoms): 21 s (864 k-points) and 45 s (2,025 k-points) on 16 vCPUs (Intel Xeon).", "r²SCAN+rVV10 single point (8 atoms, 392 k-points): 48 s on 4 vCPUs (Intel Xeon).", "Together these used 21 vCPU-minutes."]}}